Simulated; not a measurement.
{"formula": "TaV2N", "space_group": "C2/m", "property": "optical response and colour of a metal", "method": {"name": "r²SCAN", "program": "dft", "known_error": "In our tests on 21 metals, its reflectance near 633 nm missed the measured one by 4 percentage points in the median, but by 19 to 28 in copper, TiN and AuAl₂, and in an earlier test by 38 in VN."}, "notes": ["The spectrum is that of independent particles, without local fields or spin–orbit coupling. The free electrons' damping isn't calculated, but taken as 0.1 eV. The transitions between bands are smeared by 0.1 eV, and their lifetimes, which would smooth peaks and dips, are left out.", "A reflectance is a flat surface's at normal incidence, and the colour is that of its mirror reflection in daylight. They and ε are means over polarisations. The film is free-standing and has that mean ε, and the sunlight is AM1.5G. The sphere is far smaller than the wavelength, and a value for a range is a mean over photon energy.", "The lowest plasmon is taken as the first energy at which ε₁ rises through zero with an ε₂ under 2, or under 5 if that zero is sharp. The strongest peak of energy loss can lie far higher. Over 8 eV ε₁ often grazes zero, so the plasmon can be many eV wide, and another zero could have counted. Its energy hasn't been tested against measurement."], "structure": {"cell": {"a": 7.96, "b": 4.395, "c": 2.837, "beta": 96.35}, "sites": [["Ta", "2a", 0, 0, 0], ["V", "4i", 0.326, 0, 0.4325], ["N", "2b", 0, 0.5, 0]], "relaxed_in": "r²SCAN", "starting_structure": "a calculated one from the Alexandria database"}, "values": {"unscreened_plasma_energy_of_free_electrons_eV": 4.08, "least_unscreened_plasma_energy_over_polarisations_eV": 3.81, "polarisation_of_plasmon_and_onset": "in the direction in which the crystal conducts best", "lowest_plasmon_eV": 20.2, "interband_onset_eV": null, "reflectance_percent": {"450 nm": 54, "550 nm": 56, "633 nm": 56, "650 nm": 56}, "permittivity_at_633_nm": {"ε1": 3.7, "ε2": 27}, "interband_ε2": {"0.5 eV": 47, "0.75 eV": 46, "1 eV": 43, "1.25 eV": 36, "1.5 eV": 32, "2 eV": 27, "3 eV": 19, "5 eV": 13}, "colour_CIELAB": {"L*": 80, "a*": 0, "b*": 2, "C*": 2}, "sunlight_absorbed_by_an_opaque_piece_percent": 41, "daylight_through_a_10_nm_film_percent": 17, "width_of_hyperbolic_range_eV": 0.0, "absorption_of_a_small_sphere_in_water_um2_per_um3": {"400 to 700 nm": 11, "700 to 1350 nm": 4.1}, "mean_interband_ε2_from_800_to_2500_nm": 41}, "ground_state": {"method": "r²SCAN", "program": "dft", "energy_above_hull_meV_per_atom": 13, "magnetic_order": "none"}, "notes_on_the_results": {"notes": ["The free electrons' plasma energy is 4.08 eV (4.3 at 31° from a, 4.1 along b and 3.8 at 38° from c). The plasmon is given for light polarised in the direction in which the crystal conducts best. That polarisation's ε₁ first rises through zero at 0.64 eV, but with an ε₂ of 50 that is too damped to count as a plasmon. The lowest zero that is sharp, or has little loss, is the plasmon at 20.20 eV.", "For light polarised in the direction in which the crystal conducts best, the ε₂ of the transitions between bands is already over 1 at 0.3 eV, the lowest energy that is looked at, so no onset is given. A clear window, in which it stays under 1 just above the plasmon, is looked for only where the plasmon lies under 5 eV.", "At 633 nm, depending on the polarisation, the reflectance runs from 54 to 58%, a contrast of 4 points.", "The absorption of a small sphere of it in water has no strong, clear peak between 0.5 and 5 eV, but rises to 41 μm² per μm³ by 5 eV. The sphere's plasmon needs ε₁ near −3.5 and a small ε₂.", "From 2.09 eV to 3.63 eV, ε₁ is negative for one polarisation and positive for another, and that is the widest of several such stretches. But to count as hyperbolic it has to be larger in size than ε₂ in both, and no such range is 0.05 eV wide. Within that stretch it comes nearest at 3.32 eV, where ε is −3.1 + 17i perpendicular to the ab plane and 2.3 + 18i along a."]}, "run_times": {"this_property": ["r²SCAN single point with independent-particle optics (4 atoms, 1,300 k-points, 650-point k-mesh for the optics, 55 bands, k·p interpolation between the k-points): 42 s on 4 vCPUs (AMD EPYC)."]}}